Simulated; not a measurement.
{"formula": "PdS", "space_group": "P4_2/m", "property": "relaxed structure and formation energy", "method": {"name": "r²SCAN", "program": "dft", "known_error": "On compounds other than oxides and halides in our tests, it missed measured formation enthalpies by 0.06 eV per atom and volumes by 1.6% on average. Its competing phases and elements may have used one too. Put on one zero, their energies agreed within 0.13 meV per atom in nine of ten, but about one magnetic run in fifty ended in another state."}, "notes": ["A learned potential took the relaxation's first steps, and DFT finished it. No distortion of lower symmetry was looked for, except any that an order of spins or orbitals brings, so the crystal may be unstable against one.", "The hull is built from a list of measured and predicted phases of these elements, in the same method. Most of those were relaxed by a learned potential and then loosely by DFT, which in a few left the potential's cell as it was.", "In our tests the cohesive energies of 22 transition metals missed by 0.4 eV per atom on average, and a compound carries its elements' errors in proportion.", "A label such as Pd1 counts that element's sites, in the structure's order."], "caution": "Some of these results are doubtful; see the notes after them.", "values": {"formation_energy_eV_per_atom": -0.467, "energy_above_hull_meV_per_atom": 0, "cohesive_energy_eV_per_atom": 3.99, "band_gap_eV": 0.17, "gap_is_direct": false, "least_direct_gap_eV": 0.29, "density_g_per_cm3": 6.61, "volume_Å3_per_atom": 17.38, "magnetic_order": "none", "dimensions_of_bonding": 3, "is_polar": false, "nearest_neighbours_Å": {"Pd–S": 2.33}, "neighbours": {"Pd1": "4 S at 2.33 Å [PdS₄ square, angles 81 to 99°]", "Pd2": "4 S at 2.36 Å [PdS₄ square]", "Pd3": "4 S (2 at 2.35 and 2 at 2.36 Å) [PdS₄ square, angles 80 to 100°]", "S": "4 Pd (1 at 2.33, 1 at 2.35 and 2 at 2.36 Å)"}, "shortest_distances_of_other_pairs_Å": {"Pd–Pd": 3.17}, "lowest_mixture_of_other_formulas": [{"formula": "Pd7S4", "space_group": "P2_12_12", "share_of_atoms": 0.55, "formation_energy_eV_per_atom": -0.334, "structure_is_by_analogy": true}, {"formula": "PdS2", "space_group": "Pbca", "share_of_atoms": 0.45, "formation_energy_eV_per_atom": -0.344, "structure_is_from": "the Materials Project"}], "energy_above_that_mixture_meV_per_atom": -128}, "measured": ["Measured at an unlisted temperature: a = 6.429 Å and c = 6.611 Å (Brese et al., Acta Crystallographica C, 1985; COD 9013399). The relaxed volume is 1.8% larger. In the measured cell, the relaxed fractional coordinates put every atom within 0.01 Å of its measured place.", "The measured enthalpy of formation is −0.39 eV per atom, at 298 K, taken here to be of the form with space group P4_2/m (quoted by Stevanović et al., Physical Review B, 2012).", "The measured optical gap is 1.6 eV, at an unstated temperature, taken here to be of the form with space group P4_2/m (quoted by Chen et al., arXiv:1802.02761, 2018).", "The measured pressure of the first change of structure is about 19.5 GPa, to a metallic phase, at the onset of coexistence, at room temperature, by x-ray diffraction and Raman scattering, on a polycrystal (Chen et al., arXiv:1801.06330, 2018).", "A measured enthalpy of formation is usually for about 298 K, and from the elements in their standard states. It includes zero-point motion and the heat that the compound and its elements take up from 0 K, which a calculated formation energy leaves out.", "Measured: band gap 1.6 eV (approximate, n-type).", "Measured: band gap 1.6 eV.", "Measured: cohesive energy 724 kJ/mol (heats of formation).", "Measured: cohesive energy 724 kJ/mol, or 3.75 eV per atom (heats of formation).", "Measured: density 6.731 g/cm³ (vysotskite, from unit cell).", "Measured: density 6.7 g/cm³ (300 K).", "Measured: density 6.728 g/cm³ (tetragonal, single crystal).", "Measured: formation enthalpy -18 kcal/mol (298 K).", "Measured: formation enthalpy -75 kJ/mol.", "Measured: volume 17.07 Å³/atom (diffraction).", "Measured: volume 17.08 Å³/atom (diffraction)."], "structure": {"cell": {"a": 6.474, "c": 6.636}, "sites": [["Pd", "2c", 0, 0.5, 0], ["Pd", "2e", 0, 0, 0.25], ["Pd", "4j", 0.4681, 0.2573, 0], ["S", "8k", 0.193, 0.3079, 0.2287]], "relaxed_in": "r²SCAN", "before_relaxation": {"source": "a measured one from the Crystallography Open Database", "space_group": "P4_2/m", "cell": {"a": 6.429, "c": 6.611}, "sites": [["Pd", "2c", 0, 0.5, 0], ["Pd", "2e", 0, 0, 0.25], ["Pd", "4j", 0.4678, 0.2571, 0], ["S", "8k", 0.1936, 0.3075, 0.229]]}}, "notes_on_the_results": {"notes": ["With a gap as narrow as this crystal's, r²SCAN can put the wrong valley lowest, as it does in Ge.", "Through its 4 S, Pd1 shares edges with 2 Pd, and corners with 8 Pd (Pd–S–Pd 102 to 105°). Through its 4 S, Pd2 shares corners with 12 Pd (Pd–S–Pd 102 to 125°). Through its 4 S, Pd3 shares an edge with 1 Pd, and corners with 10 Pd (Pd–S–Pd 105 to 125°).", "The formation energy is relative to fcc Pd (ferromagnetic in r²SCAN, unlike the real metal; the moments lower that metal by about 10 meV per Pd atom) and orthorhombic S₈.", "Another structure of this formula, one built by analogy with a form of PtS, in space group P4_2/mmc, lies 8 meV per atom above the crystal.", "The relaxed crystal is itself among the listed phases, one from the Materials Project, and the Materials Project or the COD lists a sample in its space group.", "No moments survive from a start with parallel spins.", "The band gap is indirect, from Z to Γ. The least direct gap lies at Γ.", "In r²SCAN, a gap as narrow as this crystal's is often half the real one, or less."]}, "run_times": {"relaxation_and_ground_state": ["r²SCAN single point, 4 runs (16 atoms): from 9 s (128 k-points) to 10 s (48 k-points, light settings) on 4 vCPUs, summing to 39 s.", "r²SCAN relaxation (16 atoms, 96 k-points, 5 steps): 27 s on 4 vCPUs (Intel Xeon Platinum 8259CL).", "r²SCAN single point with band energies, 2 runs (16 atoms, 96 k-points): 8 s (bands at 6 k-points) and 31 s (bands at 87 k-points) on 4 vCPUs.", "Together these used 7.0 vCPU-minutes."]}}